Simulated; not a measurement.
{"formula": "Ni2P", "space_group": "P-62m", "property": "optical response and colour of a metal", "method": {"name": "r²SCAN", "program": "dft", "known_error": "In our tests on 21 metals, its reflectance near 633 nm missed the measured one by 4 percentage points in the median, but by 19 to 28 in copper, TiN and AuAl₂, and in an earlier test by 38 in VN."}, "notes": ["The spectrum is that of independent particles, without local fields or spin–orbit coupling. The free electrons' damping isn't calculated, but taken as 0.1 eV. The transitions between bands are smeared by 0.1 eV, and their lifetimes, which would smooth peaks and dips, are left out.", "A reflectance is a flat surface's at normal incidence, and the colour is that of its mirror reflection in daylight. They and ε are means over polarisations. The film is free-standing and has that mean ε, and the sunlight is AM1.5G. The sphere is far smaller than the wavelength, and a value for a range is a mean over photon energy.", "The lowest plasmon is taken as the first energy at which ε₁ rises through zero with an ε₂ under 2, or under 5 if that zero is sharp. The strongest peak of energy loss can lie far higher. Over 8 eV ε₁ often grazes zero, so the plasmon can be many eV wide, and another zero could have counted. Its energy hasn't been tested against measurement.", "The remaining notes are on the crystal's structure and ground state.", "A real form can lie above another if it is made at high pressure or temperature. DFT can also misrank two forms, as r²SCAN puts rutile above anatase, and hcp Co above bcc."], "values": {"unscreened_plasma_energy_of_free_electrons_eV": 3.79, "least_unscreened_plasma_energy_over_polarisations_eV": 3.61, "polarisation_of_plasmon_and_onset": "none, as they are those of the mean ε", "lowest_plasmon_eV": 21.1, "interband_onset_eV": null, "reflectance_percent": {"450 nm": 47, "550 nm": 50, "633 nm": 50, "650 nm": 51}, "permittivity_at_633_nm": {"ε1": 0.34, "ε2": 17}, "interband_ε2": {"0.5 eV": 54, "0.75 eV": 30, "1 eV": 22, "1.25 eV": 23, "1.5 eV": 22, "2 eV": 17, "3 eV": 12, "5 eV": 7.9}, "colour_CIELAB": {"L*": 76, "a*": -1, "b*": 3, "C*": 3}, "sunlight_absorbed_by_an_opaque_piece_percent": 45, "daylight_through_a_10_nm_film_percent": 27, "width_of_hyperbolic_range_eV": 0.0, "absorption_of_a_small_sphere_in_water_um2_per_um3": {"400 to 700 nm": 17, "700 to 1350 nm": 6.0}, "mean_interband_ε2_from_800_to_2500_nm": 28}, "structure": {"cell": {"a": 5.81, "c": 3.352}, "sites": [["Ni", "3f", 0.4008, 0, 0], ["Ni", "3g", 0.7411, 0, 0.5], ["P", "1a", 0, 0, 0], ["P", "2d", "1/3", "2/3", 0.5]], "relaxed_in": "r²SCAN", "starting_structure": "a measured one from the Crystallography Open Database"}, "ground_state": {"method": "r²SCAN", "program": "dft", "energy_above_hull_meV_per_atom": 33, "magnetic_order": "none"}, "notes_on_the_results": {"notes": ["The DFT code found the electrons' ground state again for the spectrum, with its own PAW datasets, at the structure that an earlier build had relaxed. The spectrum's ε₁ includes, at each photon energy, the part from the empty bands above those that are summed, and from the atoms' cores where their datasets allow that.", "The free electrons' plasma energy is 3.79 eV (3.9 across c and 3.6 along c). The mean ε₁ first rises through zero at 1.09 eV, but with an ε₂ of 23 that is too damped to count as a plasmon. The lowest zero that is sharp, or has little loss, is the plasmon at 21.10 eV.", "Up to 8 eV, the mean ε₂ of the transitions between bands has a local peak of 9.5 at 6.4 eV. It is already over 1 at 0.3 eV, the lowest energy that is looked at, so no onset is given. A clear window, in which it stays under 1 just above the plasmon, is looked for only where the plasmon lies under 5 eV.", "At 633 nm, by axis, ε is −0.84 + 20i across c and 2.7 + 12i along c. Depending on the polarisation, it reflects 54% across c and 41% along c, a contrast of 13 points.", "The absorption of a small sphere of it in water has no strong, clear peak between 0.5 and 5 eV, but rises to 54 μm² per μm³ by 5 eV. The sphere's plasmon needs ε₁ near −3.5 and a small ε₂.", "From 2.12 eV to 3.07 eV, ε₁ is negative for one polarisation and positive for another, and that is the widest of several such stretches. But to count as hyperbolic it has to be larger in size than ε₂ in both, and no such range is 0.05 eV wide. Within that stretch it comes nearest at 2.60 eV, where ε is −1.1 + 14i across c and 2.0 + 15i along c.", "The remaining notes are on the crystal's structure and ground state.", "The crystal lies 33 meV per atom above another structure of this formula, one from Alexandria in space group Fm-3m."]}, "run_times": {"this_property": ["r²SCAN single point with independent-particle optics (9 atoms, 832 k-points, 64 empty bands, k·p interpolation between the k-points): 37 s on 16 vCPUs (Intel Xeon)."]}}